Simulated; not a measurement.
{"formula": "Ag3BO3", "space_group": "R-3c", "property": "point defect", "of": {"defect": "Be on B's site"}, "method": {"name": "r²SCAN supercell at one k-point, searched from several starting structures in PBEsol, corrected for its size, and set against HSE06's band edges", "program": "VASP 6.6.1, with our DFT code for the band edges and the permittivity, and pydefect 0.10.1 for the correction", "known_error": "Twenty-four acceptors' levels were 0.26 eV from measured ones on average, and mostly too deep, and localised holes were up to 0.8 eV too deep; formation energies were 0.5 eV off for Schottky and Frenkel pairs, nearly all in halides, and a like calculation of neutral oxygen vacancies was 0.8 eV off."}, "notes": ["Charges from +1 to −1 were calculated, in a supercell of 56 atoms whose images lie 9.9 Å apart. There, at one mean-value k-point, away from Γ, VASP relaxed seven defect structures with PBEsol, and then, with r²SCAN, the best at each charge that the defect held. A relaxation stops, often at its first step in the second functional, once it is predicted to gain under 4 meV more in the first or 8 meV in the second, and that gain is counted. One that runs out of steps may have up to 50 meV left. The size correction (after Kumagai and Oba) uses a static permittivity of 9.0 to 14.2 by axis.", "Only the nearest neighbours are listed, so longer bonds may be left out.", "The remaining notes are on the crystal's structure and ground state.", "r²SCAN puts Cu's and Ag's filled d levels too high, so such a compound's gap is typically 0.8 to 1.5 eV too narrow, and can close."], "caution": "Some of these results are doubtful; see the notes after them.", "structure": {"cell": {"a": 9.93, "c": 13.399}, "sites": [["Ag", "36f", 0.0025, 0.4945, 0.1232], ["B", "12c", 0, 0, 0.1252], ["O", "36f", 0.0093, 0.143, 0.1247]], "relaxed_in": "r²SCAN", "starting_structure": "a measured one from the Crystallography Open Database"}, "values": {"host_band_gap_eV": 2.21, "stable_charges": [0, -1], "further_charges_may_be_stable": true, "transition_levels": [{"charges": "0/-1", "above_valence_band_eV": 0.86, "below_conduction_band_eV": 1.35, "kind": "hole localised at the defect"}], "formation_energy_with_fermi_level_at_valence_band_top_eV": {"0": 1.37, "-1": 2.23}, "formation_energy_with_fermi_level_in_mid_gap_eV": 1.13, "growth_for_these_energies": {"chemical_potentials_from_elements_at_0_K_eV": {"Be": -5.61, "B": -5.99}, "in_equilibrium_with": ["solid Ag₃O from the Materials Project", "solid BeO from the Materials Project", "solid Ag₃B₅O₉ from the Materials Project"]}, "unpaired_electrons": {"0": 1, "-1": 0}, "capture_of_a_carrier": {"charge_before": 0, "captures": "electron", "zero_phonon_line_eV": 1.35, "relaxation_energy_eV": 0.73, "mean_phonon_energy_meV": 46, "huang_rhys_factor": null, "classical_barrier_to_nonradiative_capture_eV": 0.13, "emission_peak_if_radiative_eV": 0.62, "emission_width_at_300_K_eV": 0.51}}, "ground_state": {"method": "r²SCAN", "program": "our DFT code", "energy_above_hull_meV_per_atom": 0, "magnetic_order": "none"}, "notes_on_the_results": {"notes": ["Aligned by the mean electrostatic potential, HSE06's valence-band top lies 0.73 eV below r²SCAN's, and its conduction-band bottom 0.28 eV above r²SCAN's, whose gap is 1.20 eV with the supercell's settings. Unless it is said below, a deep level stays put while those edges move, so its depth changes by that edge's shift.", "At the level (0/−1) the hole is localised on a single Ag (one with 2 O neighbours). Its energy is taken from the orbital that it empties, in the distorted cell with that orbital filled, since r²SCAN would spread it out, and moves with the valence-band top from r²SCAN to HSE06. It isn't known whether the defect can turn positive, since no starting structure put a second hole into the first one's distortion.", "At a charge of −1, it has 3 O at 1.54 Å, where B had 3 O at 1.38 Å. At a charge of 0 the defect has the localised hole. 52% of its orbital is on one Ag, with 20% in all on two O nearby. The Ag's 2 bonds to O, of 2.14 Å, hardly change. Farther out, two O at 2.71 to 3.04 Å move most, by 0.44 to 0.56 Å inwards.", "By these energies the crystal can't form from O₂ at 1000 K and 1 bar (−1.10 eV for O), so the growth that needs the least of that gas is taken, whether or not it is the best.", "At a charge of 0 the defect can capture an electron from the conduction-band bottom, which frees 1.35 eV. The atoms then move, by 5.3 amu^½ Å in mass-weighted distance, and give 0.73 eV to phonons, so the emission peaks at 0.62 eV. Of that relaxation, 0.18 eV is the correction for the cell's size, mostly for the ions' polarisation beyond it. The motion and its forces are only those within the cell. By the forces that set off that motion, the phonons' mean energy is 46 meV, and so the Huang–Rhys factor is 16. That makes the band 0.43 eV wide at half its height in the cold, and 0.51 eV at 300 K. The two states' parabolas cross 0.13 eV up, which is the classical barrier to capture without light. Any error in HSE06's gap passes into these energies. Stiff modes rule the phonons' mean energy, and far softer ones the atoms' motion, so that Huang–Rhys factor can't be trusted. In our tests in GaN, this method's emission peaks were 0.15 to 0.9 eV too low."]}, "run_times": {"this_property": ["Our DFT code, r²SCAN single point (28 atoms, 32 k-points): 12 s on 4 vCPUs (AMD EPYC).", "Our DFT code, HSE06 single point with band energies (28 atoms, 50 k-points, bands at 2 k-points): 3.4 min on 16 vCPUs (AMD EPYC).", "Our DFT code, r²SCAN single point with band energies (28 atoms, 54 k-points, bands at 4 k-points): 17 s on 4 vCPUs (AMD EPYC).", "Our DFT code, r²SCAN DFPT Γ-point phonons, permittivity and Born charges with their ground state (28 atoms, 80 k-points, further k-points of its own for the field's response): 3.0 min on 16 vCPUs (AMD EPYC).", "pydefect, finite-size charge corrections, 11 runs: 2 to 3 s each on 4 vCPUs (AMD EPYC), summing to 30 s.", "Its runs, timed or not, include those on the perfect crystal, and any on an element, but not those behind its hull of competing phases."]}}